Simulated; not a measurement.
{"formula": "Ca3Mg4In4", "space_group": "Immm", "property": "relaxed structure and formation energy", "method": {"name": "r²SCAN", "program": "dft", "known_error": "On alloys and other crystals with few anions or none in our tests, it missed measured formation enthalpies by 0.05 eV per atom and volumes by 1.5% on average. Its competing phases and elements may have used one too. Put on one zero, their energies agreed within 0.13 meV per atom in nine of ten, but about one magnetic run in fifty ended in another state."}, "notes": ["A learned potential took the relaxation's first steps, and DFT finished it. No distortion of lower symmetry was looked for, except any that an order of spins or orbitals brings, so the crystal may be unstable against one.", "The hull is built from a list of measured and predicted phases of these elements, in the same method. Most of those were relaxed by a learned potential and then loosely by DFT, which in a few left the potential's cell as it was.", "The states at the Fermi level are averaged over about 0.1 eV.", "A label such as Ca1 counts that element's sites, in the structure's order.", "The formation energy is relative to fcc Ca, hcp Mg and tetragonal In.", "Our list of phases has no other structure of this formula, so none was compared."], "values": {"formation_energy_eV_per_atom": -0.372, "energy_above_hull_meV_per_atom": 19, "cohesive_energy_eV_per_atom": 2.43, "band_gap_eV": 0.0, "states_at_fermi_level_per_eV_per_atom": 0.49, "unenhanced_sommerfeld_coefficient_mJ_per_K2_per_mol_of_atoms": 1.15, "density_g_per_cm3": 3.78, "volume_Å3_per_atom": 27.04, "magnetic_order": "none", "dimensions_of_bonding": 3, "is_polar": false, "nearest_neighbours_Å": {"Mg–In": 2.91, "Ca–In": 3.38}, "neighbours": {"Ca1": "6 In (4 at 3.45 and 2 at 3.50 Å) and 8 Mg at 3.92 Å", "Ca2": "6 In (4 at 3.38 and 2 at 3.39 Å), 6 Mg (4 at 3.51 and 2 at 3.57 Å) and 1 Ca at 3.85 Å", "Mg": "4 In (3 at 2.91 and 1 at 2.98 Å), 3 Mg (1 at 3.10 and 2 at 3.48 Å) and 5 Ca (2 at 3.51, 1 at 3.57 and 2 at 3.92 Å)", "In1": "2 Mg at 2.91 Å, 1 In at 2.99 Å and 6 Ca (4 at 3.38 and 2 at 3.45 Å)", "In2": "6 Mg (4 at 2.91 and 2 at 2.98 Å) and 3 Ca (2 at 3.39 and 1 at 3.50 Å)"}, "lowest_mixture_of_other_formulas": [{"formula": "CaMgIn", "space_group": "P-62m", "share_of_atoms": 0.545, "formation_energy_eV_per_atom": -0.419, "structure_is_from": "OQMD"}, {"formula": "CaIn2", "space_group": "P6_3/mmc", "share_of_atoms": 0.273, "formation_energy_eV_per_atom": -0.594, "structure_is_from": "the Materials Project"}, {"formula": "Mg", "share_of_atoms": 0.182}], "energy_above_that_mixture_meV_per_atom": 19}, "structure": {"cell": {"a": 4.682, "b": 8.065, "c": 15.754}, "sites": [["Ca", "2a", 0, 0, 0], ["Ca", "4j", 0.5, 0, 0.3778], ["Mg", "8l", 0, 0.3081, 0.3262], ["In", "4h", 0, 0.1852, 0.5], ["In", "4i", 0, 0, 0.222]], "relaxed_in": "r²SCAN", "before_relaxation": {"source": "a calculated one from the Alexandria database", "space_group": "Immm", "cell": {"a": 4.682, "b": 8.1, "c": 15.895}, "sites": [["Ca", "2a", 0, 0, 0], ["Ca", "4j", 0.5, 0, 0.3779], ["Mg", "8l", 0, 0.3076, 0.3272], ["In", "4h", 0, 0.1862, 0.5], ["In", "4i", 0, 0, 0.2226]]}}, "notes_on_the_results": {"notes": ["The relaxed crystal is itself among the listed phases, one from Alexandria.", "No lower state came from starting with parallel or opposed spins."]}, "run_times": {"relaxation_and_ground_state": ["The learned potential PET-MAD, first guess at the structure, which DFT may not use (11 atoms): 12 s on 4 vCPUs (AMD EPYC).", "r²SCAN single point, 7 runs (11 atoms): from 12 s (128 k-points, light settings) to 30 s (135 k-points, spin-polarised, light settings) on 4 vCPUs (AMD EPYC), summing to 2.3 min.", "r²SCAN single point, 4 runs (spin-polarised, light settings): from 16 s to 37 s (both of those: 22 atoms, 64 k-points) on 16 vCPUs (AMD EPYC), summing to 93 s.", "r²SCAN relaxation, 2 runs (11 atoms): 10 s (135 k-points, 5 steps) and 14 s (288 k-points, 4 steps) on 16 vCPUs (AMD EPYC).", "r²SCAN single point with band energies (11 atoms, 160 k-points, bands at 135 k-points): 15 s on 16 vCPUs (AMD EPYC).", "Together these used 45 vCPU-minutes."]}}